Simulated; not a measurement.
{"formula": "Na2CdTeS", "space_group": "P3m1", "property": "lattice thermal conductivity", "of": {"temperature_K": 600}, "method": {"name": "the phonons' Boltzmann equation with three-phonon, four-phonon and isotope scattering, and wave-like tunnelling between branches, on forces from r²SCAN+rVV10", "program": "The DFT code, phono3py 4.13 and FourPhonon 1.3, with our own scripts for the force constants", "known_error": "In our tests near 300 K, some in PBEsol, crystals that were too anharmonic for this method or had imaginary modes came out at 0.3 to 4 times the measured value."}, "notes": ["Te and S are ordered here on sites with like surroundings, over which a real sample may mix them at random. The conductivity is the ordered model's. Scattering by disorder is left out, so the disordered alloy's may be several times lower, above all where it mixes unlike masses.", "An element's sites are numbered in the order in which the structure lists them.", "Wavevectors q are in the reciprocal axes of the conventional cell.", "The values leave out spin–orbit coupling.", "The remaining notes are on the crystal's structure and ground state.", "The gap in r²SCAN+rVV10 is typically 20 to 30% too narrow, by our tests.", "With spin–orbit coupling a gap in r²SCAN+rVV10 is usually too narrow, so it needn't be nearer the real one than the gap without."], "caution": "Some of these results are doubtful; see the notes after them.", "structure": {"cell": {"a": 4.574, "c": 7.116}, "sites": [["Na", "1a", 0, 0, 0], ["Na", "1b", "1/3", "2/3", 0.2699], ["Cd", "1c", "2/3", "1/3", 0.716], ["Te", "1a", 0, 0, 0.5539], ["S", "1c", "2/3", "1/3", 0.072]], "relaxed_in": "r²SCAN+rVV10", "starting_structure": "a calculated one, made by putting other elements into a structure from the Materials Project or the Crystallography Open Database and relaxing it with the learned potential PET-OMat"}, "values": {"conductivity_W_per_m_K": null}, "ground_state": {"method": "r²SCAN+rVV10", "program": "dft", "energy_above_hull_meV_per_atom": 1, "magnetic_order": "none"}, "notes_on_the_results": {"notes": ["The conductivity isn't settled, since in displacements as large as thermal motion's at 600 K the cubic forces are 39.0% of the harmonic ones, and we trust force constants of the lattice at rest only up to 30%. The fitted force constants give no imaginary phonon.", "Its phonons' widths are on average 13.1% of their frequencies, where we trust this perturbation theory only up to 8%. Without four-phonon scattering, whose calculated rates are unsure once they are so high, the mean width would be 8.0%. The solution itself came to 0.63 W/(m K), as a mean over directions. That and the figures below may be far off, and count as no values. In our tests, crystals that were too anharmonic mostly came out at 0.4 to 0.9 times their measured conductivities, but CuI at 4 times. The force constants were fitted to the forces in 166 randomly displaced supercells, with Born charges found by perturbation theory with r²SCAN.", "By direction, the solution came to 0.72 W/(m K) in the plane of a and b, and 0.45 along c.", "The heat capacity is 1.59 MJ/(m³ K). In displacements as large as classical thermal motion's, the cubic forces are 39% of the harmonic ones. The strongest bonds set that figure, which says little of a loosely held atom. Over all the modes, most of which carry little heat, the phonons' widths are on average 13.1% of their frequencies, and would be 8.0% without four-phonon scattering. Four-phonon collisions make 21% of the scattering of those that carry the heat.", "Half of the heat is carried by phonons below 36 cm⁻¹, and nine tenths below 131, in a spectrum that reaches 292. Half is carried by free paths of over 5.6 nm, in modes that hold 1.3% of the heat capacity. Half is carried by phonons that are faster than 1.7 km/s, and half by those that live longer than 3.2 ps. These medians follow whichever modes still carry the heat, so more scattering can raise them.", "By frequency, in steps of 20 cm⁻¹ from zero, the shares of the heat are 20, 37, 25, 3, 3, 1, 2, 2, 1 and 3%, with 3% above 200. By branch, counted from the lowest at each wavevector, the first 6 carry 26, 30, 28, 2, 2 and 0%, and the other 9 together 11%.", "These are the 8 modes with the largest shares of the heat on this mesh of 2,475 wavevectors, each with its number of equivalent wavevectors, its frequency, speed and lifetime, and their joint share: branch 2 at q = (1/15, 0, 1/11), ×6, 14 cm⁻¹, 1.9 km/s, 44 ps, 4.3%; branch 3 at q = (1/15, 0, 0), ×6, 21 cm⁻¹, 3.6 km/s, 9.9 ps, 4.3%; branch 1 at q = (1/15, 0, 1/11), ×6, 12 cm⁻¹, 1.8 km/s, 47 ps, 4.1%; branch 3 at q = (0, 1/15, 1/11), ×6, 25 cm⁻¹, 3.4 km/s, 10 ps, 3.2%; branch 3 at q = (0, 0, 1/11), ×2, 12 cm⁻¹, 2.9 km/s, 41 ps, 2.9%; branch 2 at q = (1/15, 0, 0), ×6, 12 cm⁻¹, 2.1 km/s, 10 ps, 1.5%; branch 3 at q = (1/15, 1/15, 1/11), ×12, 37 cm⁻¹, 2.9 km/s, 3.6 ps, 1.4%; branch 1 at q = (1/15, 0, 0), ×6, 10 cm⁻¹, 1.8 km/s, 13 ps, 1.4%. The modes nearest Γ also stand for the longer waves that the mesh misses, so their shares, and those of the lowest frequencies, depend on the mesh. The four-phonon rates are sampled at random, so the lifetime and share of a mode that is scattered mostly that way can be far off.", "It would be 22% higher without four-phonon scattering, the same with one isotope of each element, and 1% lower by relaxation times, which treat every collision as resisting the flow. Tunnelling between modes gives 28% of it, or 0.18 W/(m K), which is left out of the shares of the heat above. Our own correction for the longest sound waves, which phono3py's mesh samples poorly, gives 7% of the conductivity. In grains of 100 nm, whose walls scatter every phonon, it is 0.57 W/(m K), or 90% as much. That includes 0.18 W/(m K) of tunnelling, which was calculated again with the walls' scattering added to the modes' widths. Of the heat in those grains, tunnelling aside, half is carried below 39 cm⁻¹ and nine tenths below 146, and the lowest three branches carry 82%. With tunnelling, the conductivity within such a grain is 0.66 W/(m K) along a, 0.66 along b and 0.39 along c. Tunnelling isn't calculated again for the mean values without four-phonon scattering and with one isotope of each element, but is held at 0.18 W/(m K).", "By the fitted force constants, the lowest optical mode at Γ is 79 cm⁻¹, moving the atoms mostly perpendicular to c, with 47% of its kinetic energy on Na (26% on Na2 and 20% on Na1), 29% on S, 13% on Te and 12% on Cd; and the lowest mode of the waves that double the cell, at A, is 35 cm⁻¹, moving the atoms mostly perpendicular to c, with 48% of its kinetic energy on Te and 46% on Cd. Under 40 cm⁻¹ the fit can be off by tens of cm⁻¹, and can hide a weak instability. A mode can be low because its atoms are heavy, so these shares needn't show which atom is held most loosely.", "At 600 K its phonons are strongly damped. Heat then also shifts their frequencies, which is left out, and can change the value by a third or more.", "A separate calculation of its harmonic spectrum, by frozen waves, found no imaginary mode at its own wavevectors."]}, "run_times": {"this_property": ["Drawing of randomly displaced supercells: 1 s on 4 vCPUs (AMD EPYC).", "r²SCAN+rVV10 single point, 76 runs: from 6 s (30 atoms, 2×2×2 k-mesh) to 48 s (30 atoms, 3×3×3 k-mesh) on 16 vCPUs, summing to 16 min.", "r²SCAN+rVV10 single point, 94 runs: from 7 s (20 atoms, 2×2×2 k-mesh) to 44 s (25 atoms, 8 k-points) on 4 vCPUs, summing to 34 min.", "r²SCAN DFPT permittivity and Born charges with their ground state (5 atoms, 144 k-points, 384-point k-mesh for the density and further k-points of its own for the field's response): 58 s on 4 vCPUs (Intel Xeon).", "phono3py and FourPhonon, phonon Boltzmann transport with three-phonon scattering and randomly sampled four-phonon processes, after a fit of force constants to given forces (5 atoms, 2,475 three-phonon q-points): 2.5 min on 16 vCPUs (Intel Xeon).", "Together these used 7.2 vCPU-hours."]}}